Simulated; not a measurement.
{"formula": "Pr3AsS5Cl2", "space_group": "Cc", "property": "electric field gradients and quadrupole couplings", "method": {"name": "r²SCAN", "program": "our DFT code", "known_error": "In our tests on 74 crystals, 83 quadrupole couplings of various elements lay typically 10% from the measured ones, and within 25% four times in five, though small ones can be far off."}, "notes": ["The gradients are for atoms at rest. Vzz is the tensor's principal value of largest size. A coupling is the size of eQVzz/h, for the isotope's tabulated quadrupole moment Q (Stone, IAEA, INDC(NDS)-0833, 2021). A site's number counts its element's sites in the structure's order.", "Any hyperfine field from the 4f moments of Pr is left out.", "The remaining notes are on the crystal's structure and ground state.", "Pr is calculated as trivalent, with its 4f electrons held in the core, so their moment and levels are left out. Its PAW file is pslibrary's, regenerated with an added f projector that was set by agreement with VASP.", "The gap in r²SCAN is usually too narrow, but the 4f levels that are left out, above all Pr's and Tb's, can really lie inside a wide gap, and make the real one narrower still."], "caution": "Some of these results are doubtful; see the notes after them.", "values": {"sites": {"Pr1": {"Vzz_1e21_V_per_m2": null}, "Pr2": {"Vzz_1e21_V_per_m2": null}, "Pr3": {"Vzz_1e21_V_per_m2": null}, "As": {"Vzz_1e21_V_per_m2": -17.0, "asymmetry": 0.07, "isotope": "75As", "quadrupole_coupling_size_MHz": 128, "highest_NQR_line_MHz": 64.2}, "S1": {"Vzz_1e21_V_per_m2": 15.5, "asymmetry": 0.1, "isotope": "33S", "quadrupole_coupling_size_MHz": 26.1, "highest_NQR_line_MHz": 13.1}, "S2": {"Vzz_1e21_V_per_m2": 1.39, "asymmetry": 0.87, "isotope": "33S", "quadrupole_coupling_size_MHz": 2.33, "highest_NQR_line_MHz": 1.3}, "S3": {"Vzz_1e21_V_per_m2": -1.25, "asymmetry": 0.29, "isotope": "33S", "quadrupole_coupling_size_MHz": 2.09, "highest_NQR_line_MHz": 1.06}, "S4": {"Vzz_1e21_V_per_m2": 15.7, "asymmetry": 0.35, "isotope": "33S", "quadrupole_coupling_size_MHz": 26.4, "highest_NQR_line_MHz": 13.5}, "S5": {"Vzz_1e21_V_per_m2": 15.2, "asymmetry": 0.25, "isotope": "33S", "quadrupole_coupling_size_MHz": 25.4, "highest_NQR_line_MHz": 12.9}, "Cl1": {"Vzz_1e21_V_per_m2": 4.48, "asymmetry": 0.79, "Vzz_axis": "at 31° to its shortest bond (to Pr)", "isotope": "35Cl", "quadrupole_coupling_size_MHz": 8.85, "highest_NQR_line_MHz": 4.86}, "Cl2": {"Vzz_1e21_V_per_m2": 5.24, "asymmetry": 0.79, "Vzz_axis": "at 33° to its shortest bond (to Pr)", "isotope": "35Cl", "quadrupole_coupling_size_MHz": 10.3, "highest_NQR_line_MHz": 5.69}}}, "structure": {"cell": {"a": 22.158, "b": 6.982, "c": 7.1, "beta": 98.95}, "sites": [["Pr", "4a", 0, 0.2025, 0], ["Pr", "4a", 0.1533, 0.208, 0.6494], ["Pr", "4a", 0.2997, 0.2105, 0.1339], ["As", "4a", 0.4536, 0.1902, 0.9435], ["S", "4a", 0.0304, 0.4235, 0.6646], ["S", "4a", 0.0736, 0.0546, 0.3287], ["S", "4a", 0.2295, 0.0553, 0.3947], ["S", "4a", 0.3864, 0.0499, 0.4705], ["S", "4a", 0.4187, 0.4164, 0.1294], ["Cl", "4a", 0.1606, 0.3925, 0.0153], ["Cl", "4a", 0.2845, 0.3993, 0.7682]], "relaxed_in": "r²SCAN", "starting_structure": "a calculated one from the Materials Project"}, "ground_state": {"method": "r²SCAN", "program": "our DFT code", "energy_above_hull_meV_per_atom": 0, "magnetic_order_without_4f_moments": "none"}, "notes_on_the_results": {"notes": ["In 10²¹ V/m², Vzz comes out as +6.92 (asymmetry 0.30) at Pr1, −5.17 (asymmetry 0.99) at Pr2 and +7.75 (asymmetry 0.79) at Pr3. That isn't given as a value, since the 4f electrons are frozen as a round shell, which leaves out their own gradient.", "By Löwdin's projections, Cl1's p orbital along the axis of Vzz holds 1.77 electrons, and the two across it 1.87 each on average; Cl2's p orbital along the axis of Vzz holds 1.77 electrons, and the two across it 1.87 each on average. These counts move charge from anions to cations, so they compare only between sites with like neighbours, and to about 0.03 electron. In our tests an imbalance of under 0.2 electron followed the gradient poorly.", "Where the asymmetry is near 1, Vzz's sign and axis say little."]}, "run_times": {"this_property": ["Our DFT code, r²SCAN single point with electric field gradients (22 atoms, 100 k-points): 27 s on 16 vCPUs (AMD EPYC).", "Our DFT code, r²SCAN single point (22 atoms, 100 k-points): 28 s on 16 vCPUs (AMD EPYC).", "Together these used 15 vCPU-minutes."]}}